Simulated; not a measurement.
{"formula": "Al4Sb3As", "space_group": "P-43m", "property": "point defect", "of": {"defect": "Co on Al's site"}, "method": {"name": "HSE06 supercell at one k-point, with the atoms relaxed from where r²SCAN+rVV10 left them after a search in PBEsol, and corrected for its size", "program": "VASP 6.6.1, with our DFT code for the band gap and the permittivities, and pydefect 0.10.1 for the correction", "known_error": "Twelve levels of V to Ni in five semiconductors, none an oxide or halide, lay 0.2 eV too near the valence band on average and up to 0.75; those tests had no relaxation in the hybrid."}, "notes": ["Charges from +4 to −4 were calculated, in a supercell of 48 atoms whose images lie 10.5 Å apart. There, at one mean-value k-point, away from Γ, VASP relaxed 50 defect structures with PBEsol, and then, with r²SCAN+rVV10, the best at each charge that the defect held. A relaxation stops, often at its first step in the second functional, once it is predicted to gain under 4 meV more in the first or 8 meV in the second, and that gain is counted. One that runs out of steps may have up to 50 meV left. The size correction (after Kumagai and Oba) uses a static permittivity of 11.3.", "Where Co has a partly filled d or f shell, its levels are less sure, since its starting structures and spins are r²SCAN's, and a hybrid too can misplace such a shell.", "An electron that might trap itself beside it wasn't sought. Only the nearest neighbours are listed, so longer bonds may be left out.", "The remaining notes are on the crystal's structure and ground state.", "Without spin–orbit coupling, a narrow gap in r²SCAN+rVV10 of a compound of Sb, Te, Hg or Tl can be too wide as well as too narrow.", "With spin–orbit coupling a gap in r²SCAN+rVV10 is usually too narrow, so it needn't be nearer the real one than the gap without."], "caution": "Some of these results are doubtful; see the notes after them.", "structure": {"cell": {"a": 6.035}, "sites": [["Al", "4e", 0.2402, 0.2402, 0.2402], ["Sb", "3c", 0, 0.5, 0.5], ["As", "1a", 0, 0, 0]], "relaxed_in": "r²SCAN+rVV10", "starting_structure": "an ordered model of a disordered alloy, made by putting other elements into a structure from the Materials Project or the Crystallography Open Database and relaxing it with the learned potential PET-OMat"}, "values": {"host_band_gap_eV": 1.44, "stable_charges": [0, -1], "transition_levels": [{"charges": "0/-1", "above_valence_band_eV": 0.14, "below_conduction_band_eV": 1.3}]}, "ground_state": {"method": "r²SCAN+rVV10", "program": "our DFT code", "energy_above_hull_meV_per_atom": 25, "magnetic_order": "none"}, "notes_on_the_results": {"notes": ["VASP then relaxed the perfect cell and eight of the defect's structures in HSE06, on the same lattice but without dispersion forces. The perfect cell's atoms moved by up to 0.01 Å, which gained 0.01 eV, and the defect's structures were given the same moves beforehand. The valence-band top is the perfect cell's highest level, moved by r²SCAN's step from its k-point to the true top. The gap of 1.44 eV is HSE06's by our DFT code on r²SCAN's structure, plus the 0.02 eV by which relaxing widened it at the cell's k-point. These values leave out spin–orbit coupling, which narrows the ground state's gap by 0.18 eV.", "With r²SCAN+rVV10, VASP also ran the states that are stable or nearly so in a larger supercell, of 96 atoms whose images lie 14.8 Å apart, but at a charge of 0, a carrier that was held in the first cell didn't stay localised there. So they all keep the first cell's energies, of which that state's is less sure than usual.", "As the Fermi level rises through the gap, the defect's charge goes from 0 to −1. (0/−1) lies 0.14 eV above the valence-band top and 1.30 eV below the conduction-band bottom. No positive state was found to be stable in the gap (though the crossing (+1/0) lies only 0.27 eV inside the valence band).", "Counting from the valence-band top, the study from r²SCAN+rVV10's energies, in HSE06's gap of 1.42 eV on r²SCAN's structure, has (0/−1) at 0.30 eV.", "At a charge of 0, with two unpaired electrons and 86% of the atoms' spin on one Co, it has 1 As at 2.45 Å and 3 Sb at 2.61 to 2.64 Å, where Al had 1 As at 2.52 Å and 3 Sb at 2.65 Å. At a charge of −1, with three unpaired electrons and 95% of the atoms' spin on one Co, it has 1 As at 2.46 Å and 3 Sb at 2.61 Å, where Al had 1 As at 2.52 Å and 3 Sb at 2.65 Å.", "In HSE06 some of the charge is in a band at a charge of +3 and −4, so those are left out.", "The defect's own relaxation in HSE06 gained 0.01 eV at +4, 0.01 eV at +2, 0.16 eV at +1, 0.10 eV at 0, 0.05 eV at −1 and 0.04 eV at −2."]}, "run_times": {"this_property": ["Our DFT code, r²SCAN single point, 2 runs (8 atoms): 6 s (54 k-points) and 7 s (256 k-points) on 4 vCPUs (AMD EPYC).", "Our DFT code, r²SCAN single point with band energies, 3 runs (8 atoms): from 5 s (54 k-points, bands at 4 k-points) to 6 s (5×5×5 k-mesh, bands at 4 k-points) on 4 vCPUs (AMD EPYC), summing to 17 s.", "Our DFT code, HSE06 single point with band energies (8 atoms, 5×5×5 k-mesh, bands at 1 k-point): 32 s on 16 vCPUs (AMD EPYC).", "Our DFT code, r²SCAN DFPT Γ-point phonons, permittivity and Born charges with their ground state (8 atoms, 5×5×5 k-mesh, 5×5×5 k-mesh for the density and further k-points of its own for the field's response): 25 s on 16 vCPUs (AMD EPYC).", "pydefect, finite-size charge corrections, 72 runs: 2 to 3 s each on 4 vCPUs, summing to 2.5 min.", "Its runs, timed or not, include those on the perfect crystal, and the semilocal search for the defect's structures."]}}